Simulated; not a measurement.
{"material": "amorphous SiO₂/largely crystalline HfO₂ with an oxide layer of 75% Li and 25% Ga", "family": "dipole layers between amorphous silica and largely crystalline hafnia", "design": {"dopant": "Li", "codopant": "Ga", "share": 25}, "added_cations_1e14_per_cm2": {"Ga": 1.81, "Li": 5.44}, "method": "Learned potentials made this structure. NEP89 quenched the two films, and PET-MAD relaxed them, and then, with every mass set to 25 u, melted the middle of the stack at 5000 K, held it at 3200 K for 4.5 ps, cooled it to 1400 K in 9 ps and then to 100 K, and relaxed it. r²SCAN at 500 eV (PAW, Γ point, dipole correction) then relaxed it for up to 12 steps, towards 0.12 eV/Å. Atoms tagged 0 stayed where the potentials put them, and those tagged 2 moved as one body. The undoped stacks' and crystalline oxides' values were calculated beforehand in the DFT code, with the same PAW files. A threshold shift is the vacuum step of a blank, which is the same stack with a layer of HfO₂, less this stack's.", "check_against_measurements": "This method missed its check: for six elements, differences between mean shifts were 0.32 V off, where 0.25 was allowed and predicting no change gives 0.44. That supports a large change's direction, and not its size. The other quantities are unchecked. No measured shift was compared for Ga. No measured shift was compared for Li.", "limits": "There is no silicon channel, gate metal or fixed charge, and the layer was put at the interface by hand. The potentials have no explicit long-range electrostatics. PET-MAD's energies favour large dipoles more than r²SCAN's do, so it probably exaggerates differences between layers. The slab's free faces can set its gap. The melt's height is fixed by an assumed volume for each oxide, which the added thickness mostly repeats.", "note": "This is one small glass. Its step scatters from glass to glass by 0.6 to 1.2 V, depending on the layer, so only the mean of many is a prediction. A state's shares are as the DFT code divides it among the atoms, and another division would give other shares.", "zero_of_the_shifts": "The blank only adds HfO₂ to HfO₂, which should shift nothing, yet its vacuum step lies 0.26 ± 0.05 V from that of the stack with no layer, for an unknown cause. So the zero of these shifts is unsure by about that much, and those from the blank were mostly more negative than the measured ones.", "threshold_shift_of_all_cells_V": {"mean": -0.715, "standard_error": 0.075, "cells": 126, "mean_from_the_stack_with_no_layer": -0.449}, "r2SCAN": {"vacuum_step_hafnia_less_silica_eV": -0.096, "slab_gap_eV": 4.166, "highest_filled_state_shares": {"Si": 0.0, "O": 0.95, "Hf": 0.04, "Ga": 0.0, "Li": 0.0}, "lowest_empty_state_shares": {"Si": 0.17, "O": 0.64, "Hf": 0.07, "Ga": 0.08, "Li": 0.04}, "threshold_shift_V": -1.745, "largest_force_left_eV_per_angstrom": 0.106, "dopants": {"Ga": {"effective_coordination_number": 3.85, "oxygen_bond_angstrom": 1.858, "share_of_its_oxygens_on_Si": 0.75, "share_of_its_oxygens_on_Hf": 0.38}, "Li": {"effective_coordination_number": 3.46, "oxygen_bond_angstrom": 1.973, "share_of_its_oxygens_on_Si": 0.57, "share_of_its_oxygens_on_Hf": 0.71}}, "Si_O_Si_bridges": 39, "oxygens_on_one_Si": 18, "O_O_bonds": 0}, "structure_from_the_learned_potentials": {"cell_angstrom": [10.5, 10.5, 28.0], "elements": "Si O O O O Si Si O O O Si O Si O O Si Si O Si Si O O O O O O O Si O O Si O O O O O O O Si O Si Si O O Si O Si O O O O Si O O O O Si O O O Si O O Si O O Si O O Si Si Si O O O O Hf O O Hf Hf O O O O O Hf O O O O O Hf O O O Hf O O O O O O Hf O O Hf Hf Hf O O O O O Hf O O Hf Hf Hf O O Hf O O Hf O O O O Hf Hf O O Hf O Hf O Hf Hf O Hf Hf O Ga Li Li O O O Li O Li Li O O Ga Li", "tags": "11111010010010001101010101001101001111001001101010010010000111100101101111211121121112111212112221221111212212122111111222222121212211222212222211111111111111", "positions_angstrom": [[4.976, 0.236, 15.158], [8.247, 7.429, 12.62], [4.251, 0.194, 11.848], [9.775, 9.654, 11.88], [7.828, 7.522, 14.972], [1.683, 9.349, 6.032], [9.126, 6.898, 9.687], [3.358, 4.165, 8.628], [4.925, 0.256, 5.79], [8.408, 8.241, 10.212], [9.61, 0.079, 6.217], [5.833, 0.377, 8.257], [3.088, 1.362, 11.628], [0.012, 7.313, 8.909], [5.95, 8.423, 5.461], [5.747, 9.278, 8.527], [8.97, 2.611, 9.895], [0.17, 3.895, 12.153], [7.364, 8.308, 6.305], [7.072, 2.606, 12.18], [2.105, 6.207, 7.876], [8.459, 0.396, 16.691], [8.967, 1.576, 6.039], [5.626, 0.647, 16.615], [4.511, 8.769, 7.581], [5.637, 9.316, 10.122], [7.072, 8.589, 7.888], [4.584, 9.181, 5.987], [9.771, 1.352, 10.537], [1.559, 0.714, 11.933], [1.116, 0.447, 8.337], [5.969, 3.581, 12.7], [8.209, 4.13, 6.729], [3.106, 8.949, 5.309], [8.496, 5.146, 13.991], [2.204, 7.893, 11.867], [8.011, 3.266, 11.007], [6.576, 1.263, 11.338], [8.014, 2.541, 6.961], [8.266, 6.064, 8.629], [8.383, 8.772, 11.745], [0.682, 6.831, 7.504], [0.907, 7.991, 6.426], [6.956, 9.466, 12.24], [5.784, 10.358, 11.392], [1.533, 2.036, 8.322], [0.523, 9.212, 17.941], [8.243, 2.182, 8.533], [1.526, 5.146, 10.248], [2.145, 10.183, 7.344], [6.48, 2.259, 6.553], [0.257, 0.232, 11.109], [10.131, 0.107, 7.774], [10.202, 5.732, 6.848], [8.276, 2.325, 13.437], [7.892, 6.78, 6.136], [8.597, 5.654, 7.079], [3.987, 2.076, 7.362], [8.492, 9.428, 5.897], [9.642, 5.99, 10.907], [0.094, 4.667, 10.776], [3.641, 6.502, 10.056], [10.037, 3.768, 9.539], [5.31, 1.259, 6.994], [0.48, 10.253, 5.338], [3.319, 1.914, 10.077], [3.064, 2.584, 8.561], [1.055, 10.13, 9.772], [3.018, 5.699, 12.638], [2.675, 5.5, 9.196], [3.552, 6.92, 11.679], [8.88, 6.732, 14.017], [9.676, 8.359, 17.624], [3.1, 2.494, 12.757], [1.954, 9.187, 20.877], [3.54, 4.07, 14.964], [7.547, 1.61, 15.348], [4.928, 7.576, 12.191], [8.952, 9.187, 20.875], [6.061, 7.838, 13.882], [2.084, 6.219, 18.556], [3.704, 8.86, 22.69], [5.34, 6.187, 14.527], [10.471, 6.93, 13.962], [1.52, 8.1, 18.549], [1.95, 1.214, 20.675], [0.255, 3.855, 17.057], [8.975, 5.362, 17.035], [3.765, 5.328, 19.152], [5.453, 3.935, 20.876], [7.222, 5.279, 19.053], [8.954, 3.939, 20.879], [5.464, 6.515, 18.551], [3.85, 7.24, 17.482], [3.703, 1.168, 22.63], [0.202, 6.42, 22.64], [3.705, 10.3, 21.159], [1.779, 2.413, 16.682], [7.203, 6.419, 22.635], [1.954, 3.938, 20.874], [1.866, 5.237, 16.823], [7.227, 0.079, 19.057], [3.713, 10.404, 18.992], [5.347, 1.229, 18.578], [0.206, 3.609, 22.689], [7.082, 7.679, 18.234], [5.453, 7.714, 22.266], [0.202, 10.302, 21.16], [7.292, 4.172, 17.24], [7.202, 3.609, 22.691], [8.927, 2.842, 16.736], [0.202, 8.862, 22.689], [8.951, 1.215, 20.679], [3.753, 2.37, 18.473], [2.4, 2.572, 14.747], [7.022, 2.56, 18.442], [0.088, 10.424, 18.989], [8.795, 1.388, 18.424], [8.836, 6.704, 18.51], [8.952, 7.715, 22.266], [8.954, 6.466, 20.681], [3.704, 6.418, 22.638], [5.452, 2.463, 22.265], [5.451, 1.214, 20.679], [0.203, 1.168, 22.632], [2.046, 1.347, 18.4], [7.201, 8.86, 22.69], [0.223, 5.37, 18.943], [5.451, 6.462, 20.682], [5.547, 5.273, 17.008], [8.953, 2.463, 22.265], [1.952, 7.716, 22.269], [3.455, 0.775, 15.005], [6.595, 3.27, 15.609], [0.204, 5.054, 21.166], [5.454, 9.185, 20.873], [3.704, 5.052, 21.164], [7.204, 1.167, 22.636], [3.786, 5.898, 15.787], [7.204, 5.05, 21.164], [1.952, 6.466, 20.685], [1.953, 2.463, 22.261], [7.204, 10.301, 21.162], [3.703, 3.609, 22.689], [1.712, 6.895, 13.454], [3.15, 8.956, 17.97], [7.724, 9.306, 17.514], [0.195, 2.491, 18.59], [2.651, 7.348, 14.941], [1.585, 10.082, 17.027], [1.461, 8.26, 10.208], [4.98, 9.111, 14.96], [4.165, 4.116, 12.959], [2.594, 9.28, 15.368], [6.149, 0.773, 14.17], [0.428, 3.42, 14.867], [9.62, 3.744, 13.62], [6.48, 4.578, 14.193]]}, "structure_after_r2SCAN": {"cell_angstrom": [10.5, 10.5, 28.0], "elements": "Si O O O O Si Si O O O Si O Si O O Si Si O Si Si O O O O O O O Si O O Si O O O O O O O Si O Si Si O O Si O Si O O O O Si O O O O Si O O O Si O O Si O O Si O O Si Si Si O O O O Hf O O Hf Hf O O O O O Hf O O O O O Hf O O O Hf O O O O O O Hf O O Hf Hf Hf O O O O O Hf O O Hf Hf Hf O O Hf O O Hf O O O O Hf Hf O O Hf O Hf O Hf Hf O Hf Hf O Ga Li Li O O O Li O Li Li O O Ga Li", "tags": "11111010010010001101010101001101001111001001101010010010000111100101101111211121121112111212112221221111212212122111111222222121212211222212222211111111111111", "positions_angstrom": [[5.094, 0.141, 15.078], [8.321, 7.41, 12.633], [4.289, 0.167, 11.823], [9.81, 9.641, 11.868], [7.913, 7.438, 14.974], [1.683, 9.349, 6.032], [9.138, 6.877, 9.692], [3.358, 4.165, 8.628], [4.925, 0.256, 5.79], [8.427, 8.22, 10.216], [9.61, 0.079, 6.217], [5.833, 0.377, 8.257], [3.125, 1.327, 11.604], [0.012, 7.313, 8.909], [5.95, 8.423, 5.461], [5.747, 9.278, 8.527], [8.998, 2.596, 9.884], [0.207, 3.84, 12.118], [7.364, 8.308, 6.305], [7.146, 2.526, 12.184], [2.105, 6.207, 7.876], [8.627, 0.225, 16.627], [8.967, 1.576, 6.039], [5.809, 0.557, 16.506], [4.511, 8.769, 7.581], [5.649, 9.292, 10.117], [7.072, 8.589, 7.888], [4.584, 9.181, 5.987], [9.817, 1.333, 10.494], [1.596, 0.676, 11.911], [1.116, 0.447, 8.337], [6.032, 3.487, 12.701], [8.209, 4.13, 6.729], [3.106, 8.949, 5.309], [8.584, 5.078, 13.938], [2.287, 7.853, 11.899], [8.051, 3.231, 11.007], [6.648, 1.208, 11.298], [8.014, 2.541, 6.961], [8.266, 6.064, 8.629], [8.424, 8.744, 11.746], [0.682, 6.831, 7.504], [0.907, 7.991, 6.426], [6.993, 9.414, 12.216], [5.828, 10.324, 11.391], [1.533, 2.036, 8.322], [0.67, 9.03, 17.866], [8.243, 2.182, 8.533], [1.524, 5.164, 10.243], [2.145, 10.183, 7.344], [6.48, 2.259, 6.553], [0.289, 0.213, 11.09], [10.131, 0.107, 7.774], [10.202, 5.732, 6.848], [8.366, 2.223, 13.399], [7.892, 6.78, 6.136], [8.597, 5.654, 7.079], [3.987, 2.076, 7.362], [8.492, 9.428, 5.897], [9.646, 5.958, 10.903], [0.104, 4.643, 10.766], [3.665, 6.486, 10.036], [10.055, 3.759, 9.513], [5.31, 1.259, 6.994], [0.48, 10.253, 5.338], [3.339, 1.887, 10.055], [3.064, 2.584, 8.561], [1.079, 10.101, 9.753], [3.087, 5.63, 12.605], [2.675, 5.5, 9.196], [3.617, 6.868, 11.672], [8.967, 6.662, 14.01], [9.826, 8.173, 17.556], [3.14, 2.457, 12.722], [2.115, 8.987, 20.817], [3.681, 3.944, 14.927], [7.645, 1.441, 15.33], [5.014, 7.496, 12.158], [9.113, 8.987, 20.816], [6.151, 7.728, 13.855], [2.241, 6.046, 18.514], [3.865, 8.66, 22.63], [5.437, 6.086, 14.479], [10.556, 6.869, 13.945], [1.662, 7.925, 18.488], [2.11, 1.014, 20.616], [0.379, 3.696, 17.058], [9.112, 5.202, 16.973], [3.924, 5.141, 19.087], [5.614, 3.735, 20.816], [7.379, 5.095, 18.997], [9.115, 3.738, 20.819], [5.622, 6.345, 18.509], [4.001, 7.081, 17.468], [3.864, 0.968, 22.57], [0.363, 6.22, 22.58], [3.866, 10.099, 21.099], [1.9, 2.264, 16.648], [7.364, 6.218, 22.575], [2.115, 3.738, 20.814], [2.017, 5.072, 16.781], [7.383, -0.114, 18.985], [3.882, 10.206, 18.915], [5.5, 1.032, 18.523], [0.367, 3.409, 22.629], [7.247, 7.504, 18.214], [5.614, 7.514, 22.206], [0.363, 10.101, 21.1], [7.433, 4.003, 17.199], [7.363, 3.409, 22.631], [9.068, 2.675, 16.714], [0.363, 8.662, 22.629], [9.112, 1.015, 20.619], [3.904, 2.173, 18.403], [2.51, 2.477, 14.731], [7.156, 2.37, 18.376], [0.245, 10.227, 18.926], [8.937, 1.2, 18.373], [8.984, 6.525, 18.466], [9.113, 7.515, 22.206], [9.115, 6.266, 20.622], [3.865, 6.218, 22.578], [5.613, 2.263, 22.205], [5.612, 1.014, 20.619], [0.364, 0.968, 22.572], [2.194, 1.164, 18.349], [7.362, 8.66, 22.63], [0.377, 5.163, 18.877], [5.612, 6.262, 20.622], [5.705, 5.133, 16.94], [9.114, 2.263, 22.205], [2.113, 7.516, 22.209], [3.575, 0.683, 14.951], [6.757, 3.135, 15.551], [0.364, 4.853, 21.106], [5.615, 8.985, 20.814], [3.865, 4.852, 21.104], [7.365, 0.967, 22.576], [3.909, 5.754, 15.778], [7.364, 4.85, 21.104], [2.113, 6.266, 20.625], [2.114, 2.263, 22.202], [7.365, 10.101, 21.102], [3.864, 3.409, 22.629], [1.806, 6.813, 13.469], [3.285, 8.777, 17.911], [7.917, 9.104, 17.429], [0.342, 2.3, 18.562], [2.766, 7.219, 14.947], [1.732, 9.906, 16.956], [1.508, 8.23, 10.256], [5.059, 9.013, 14.912], [4.247, 4.037, 12.948], [2.762, 9.157, 15.324], [6.25, 0.672, 14.069], [0.54, 3.319, 14.827], [9.702, 3.655, 13.617], [6.564, 4.474, 14.187]]}, "run_times": ["melt and quench of 2 cells with the learned potential PET-MAD, 64 runs (158 atoms): 2,067 to 6,569 s each on 4 vCPUs (AMD EPYC, Intel Xeon).", "r²SCAN relaxation, 126 runs (158 atoms): 96 to 869 s each on 16 vCPUs (AMD EPYC, Intel Xeon).", "HSE06 single point, 4 runs (158 atoms): 362 to 880 s each on 16 vCPUs (AMD EPYC, Intel Xeon)."]}